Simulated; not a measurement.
{"molecule": "ScFCl2", "what": "The cross section and rate for the ionisation of dichlorofluoroscandium by electrons, with its polarisability, in the gas", "formula": "Cl2FSc", "about": "Each species is calculated as one molecule in vacuum, in its lowest form found. Molecules are chosen to fill series, and some have never been made.", "series": ["The ions of MFCl2, in the gas", "The ions of ScCl2X, in the gas", "The ions of ScF₃₋ₙClₙ, in the gas"], "method": {"structure": "The lowest form found of the neutral, a singlet, from starts that the learned potential OrbMol-v2 proposed. It was relaxed in ωB97X-D3(BJ), in PySCF.", "cross_section": "The binary-encounter-Bethe (BEB) model of Kim and Rudd (Phys. Rev. A 50, 3954), a formula with no fitted constant, on the binding and kinetic energies of Hartree–Fock orbitals from PySCF 2.15.1. Those are in def2-TZVP. The level with the largest share (95%) of the orbital that ωB97X-D3(BJ)'s ion lacks is moved to ωB97M-V's vertical ionisation energy, as is any that lies above that, and the others keep Hartree–Fock's energies, which are often too deep. The rates depend strongly on those levels, so they're rougher than the peak. It's the total over all the ions that a collision gives, but leaves out excitation followed by autoionisation. Orbitals of like energies are listed together. Atoms beyond Ne have that basis uncontracted, and SBKJC core potentials, after Huo and Kim (Chem. Phys. Lett. 319, 576). Ionisation from those cores is left out.", "on_G₀W₀'s_levels": "The same sum, on ωB97X-D3(BJ)'s orbitals in that basis, with their binding energies from PySCF's G₀W₀ (density-fitted, by analytic continuation), and with no level moved. Each estimates a band of the photoelectron spectrum, without spin–orbit coupling, though beyond about 20 eV a real band often breaks up into satellites. Levels that DFT puts deeper than 40 eV only keep DFT's energies, and are marked so. A level's make-up is Löwdin's, in the free atoms' orbitals.", "dipole_and_polarisability": "ωB97M-V without its VV10 term, in PySCF, with all electrons in x2c-TZVPPall and diffuse functions. The polarisability is the electronic part alone, from the dipole in small static fields."}, "checks_against_measurements": ["On 1 measured peak cross section of a transition metal's compound, BEB on Hartree–Fock's levels is off by 0.30 Å² (2.0%), but that is too few to judge. BEB on G₀W₀'s levels is off by 9.7%.", "The rates, and the cross sections away from the peak, aren't checked.", "On 23 measured first photoelectron bands of transition metals' compounds (mostly closed shells), G₀W₀ is off by a mean of 0.25 eV (2.6%) and at most 0.7 eV, which passes the limit of 5% that was set beforehand. Their deeper levels aren't checked.", "On 16 measured polarisabilities (of hydrides, halides, three metallocenes and OsO4), ωB97M-V is off by a mean of 0.31 Å³ (3.6%), which passes the limit of 6% that was set beforehand, as do its trends. It had no case like this one, so this counts as unchecked."], "vertical_ionisation_energy_eV": {"ωB97M-V": 11.83, "PBE0-D3(BJ)": 11.41, "r²SCAN-D4": 11.19, "B2GP-PLYP-D3(BJ)": 11.71, "CCSD(T)": 11.92}, "Hartree–Fock_orbitals_[binding_eV,kinetic_eV,electrons]": [[12.6, 23.2, 2, "moved to the ionisation energy"], [12.9, 22.3, 6], [13.6, 27.9, 2], [14.1, 25.5, 2], [17.3, 79.4, 4], [17.8, 84.8, 2], [29.1, 15.8, 4], [41.1, 104.1, 2], [46.8, 58.0, 6], [74.3, 32.6, 2], [714.8, 1013.4, 2]], "BEB_cross_section_Å²": {"12 eV": 0.0169, "15 eV": 1.0, "20 eV": 3.38, "30 eV": 6.58, "50 eV": 9.21, "70 eV": 9.88, "100 eV": 9.73, "200 eV": 7.89, "500 eV": 4.73, "1000 eV": 2.9}, "its_peak": {"eV": 78, "Å²": 9.91}, "BEB_rate_coefficient_for_Maxwellian_electrons_m³_per_s": {"kT = 2 eV": {"value": 1.2e-16, "with_the_methods'_highest_and_lowest_ionisation_energies": [1.2e-16, 1.5e-16]}, "kT = 3 eV": {"value": 1.4e-15, "with_the_methods'_highest_and_lowest_ionisation_energies": [1.4e-15, 1.5e-15]}, "kT = 5 eV": {"value": 1.1e-14, "with_the_methods'_highest_and_lowest_ionisation_energies": [1.1e-14, 1.2e-14]}, "kT = 10 eV": {"value": 6.4e-14, "with_the_methods'_highest_and_lowest_ionisation_energies": [6.4e-14, 6.6e-14]}}, "on_G₀W₀'s_levels": {"G₀W₀_levels_[binding_eV,kinetic_eV,electrons,make-up]": [[12.0, 24.1, 2, "96% Cl 3p"], [12.3, 23.3, 6, "91% Cl 3p"], [12.8, 30.5, 2, "89% Cl 3p"], [13.3, 26.9, 2, "86% Cl 3p"], [15.2, 79.8, 4, "90% F 2p"], [15.6, 85.7, 2, "89% F 2p"], [24.4, 16.0, 4, "90% Cl 3s"], [35.5, 107.6, 2, "85% F 2s"], [41.0, 56.8, 6, "96% Sc 3p", "DFT's"], [63.8, 32.2, 2, "98% Sc 3s", "DFT's"], [673.4, 1012.9, 2, "100% F 1s", "DFT's"]], "BEB_cross_section_Å²": {"12 eV": 0.00428, "15 eV": 1.39, "20 eV": 4.12, "30 eV": 7.66, "50 eV": 10.5, "70 eV": 11.2, "100 eV": 10.9, "200 eV": 8.81, "500 eV": 5.25, "1000 eV": 3.2}, "its_peak": {"eV": 76, "Å²": 11.2}, "BEB_rate_coefficient_for_Maxwellian_electrons_m³_per_s": {"kT = 2 eV": 1.7e-16, "kT = 3 eV": 1.8e-15, "kT = 5 eV": 1.4e-14, "kT = 10 eV": 7.6e-14}, "agreement": "Its first level, at 11.96 eV, is 1% above ωB97M-V's vertical ionisation energy without its spin–orbit shift. Its peak is 13% above that on Hartree–Fock's levels, and its rate at kT = 3 eV is 29% above theirs."}, "in_ωB97M-V": {"dipole_moment_D": 0.4, "mean_polarisability_Å³": 8.83}, "atoms_in_ωB97X-D3(BJ)_Å": "Sc 0.000 0.000 0.000; F 0.775 -1.074 -1.248; Cl 0.117 2.265 -0.260; Cl -1.056 -0.967 1.778", "run_times": ["ωB97X-D3(BJ) relaxations of a neutral species, with its vibrations, and its single points in four functionals and with spin–orbit coupling, and its ions at that structure, its Hartree–Fock orbitals and its dipole in small fields, in PySCF (4 atoms): 301 s on 4 vCPUs (AMD EPYC).", "ωB97X-D3(BJ) single points of a neutral and its cation, with the neutral's Hartree–Fock orbitals and G0W0 levels, in PySCF (4 atoms): 45 s on 4 vCPUs (AMD EPYC)."]}